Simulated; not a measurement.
{"formula": "Mg(BF4)2", "space_group": "C2/m", "property": "band gap's change with temperature", "method": {"name": "the non-adiabatic theory of Allen, Heine and Cardona, with r²SCAN's electrons and harmonic phonons from displaced atoms in a supercell", "program": "VASP 6.6.1, with our DFT code for the Born charges and the electronic permittivity; UPET 0.3.1 for the learned potentials; phonopy 4.13.0 to test the phonons; and our own scripts for the force constants, the longest polar waves and Fröhlich's estimate", "known_error": "In our tests on tetrahedral group IV, III–V and II–VI semiconductors, 12 slopes near 300 K were typically 12% off measurement, mostly too gentle, and 15 zero-point shifts 40% off (most against the values in Miglio et al., arXiv:2011.12765), mostly too large in size, but other crystals may err far more: in LiH the method missed nearly all of the gap's measured fall from 0 to 300 K."}, "notes": ["Each shift, and each change of the cell, is from the static crystal, whose atoms are at rest. A band edge's shift is positive upward in energy. The edges' wave vectors are the ground state's, and a real or warm crystal may order its valleys otherwise. Excitons, spin–orbit coupling and the phonons' anharmonicity are left out.", "The phonons were calculated in one supercell, of 88 atoms and with one wave vector for its electrons, and interpolated to a mesh of 14×14×16, with a correction for longer polar waves.", "A broadening of the levels by 20 meV leaves the polar phonons' part of the slope unsure by about 20%, and usually too steep.", "The vibrations are calculated without rVV10, in the cell that was relaxed with it.", "In our tests on layered HfS₂ and MoSe₂, the gap's fall from 0 to 300 K at a fixed lattice was a fifth and a half of the measured one (PMC9502516 and PMC8978178), and the expansion made both misses larger.", "Fröhlich's binding, αħω, is what the field of the polar phonons alone would give a carrier at its band edge, and is only for comparison. Its mass is the square of the mean of √m over directions and over the edge's bands, a polar phonon's energy from the edge.", "A band edge's k is in the reciprocal vectors of the cell that is given.", "The remaining notes are on the crystal's structure and ground state.", "The gap of a halide in r²SCAN+rVV10 is typically 25 to 35% too narrow, by our tests."], "caution": "Some of these results are doubtful; see the notes after them.", "structure": {"cell": {"a": 8.75, "b": 5.093, "c": 5.433, "beta": 89.83}, "sites": [["Mg", "2a", 0, 0, 0], ["B", "4i", 0.3407, 0, 0.2979], ["F", "4i", 0.2017, 0, 0.1638], ["F", "4i", 0.3171, 0, 0.543], ["F", "8j", 0.0748, 0.2758, 0.7769]], "relaxed_in": "r²SCAN+rVV10", "starting_structure": "a calculated one, made by putting other elements into a structure from the Materials Project or the Crystallography Open Database and relaxing it with the learned potential PET-OMat"}, "values": {"slope_at_300_K_meV_per_K": null, "zero_point_shift_meV": null, "shift_at_300_K_meV": null, "change_from_0_to_300_K_meV": null, "band_gap_at_300_K_in_r²SCAN+rVV10_eV": null, "by_vibrations_at_a_fixed_lattice": {"slope_at_300_K_meV_per_K": -1.34, "zero_point_shift_meV": -1172, "shift_at_300_K_meV": -1427}, "valence_edge_at_a_fixed_lattice": {"at": "the zone-boundary point k = (0, 0, 0.5)", "slope_at_300_K_meV_per_K": 0.82, "zero_point_shift_meV": 875, "shift_at_300_K_meV": 1035}, "conduction_edge_at_a_fixed_lattice": {"at": "Γ", "slope_at_300_K_meV_per_K": -0.52, "zero_point_shift_meV": -298, "shift_at_300_K_meV": -393}, "frohlich_coupling": {"hole": 11, "electron": 2.7}, "frohlich_binding_meV": {"hole": 913, "electron": 233}, "frohlich_mass_m_e": {"hole": 9.7, "electron": 0.63}, "mean_electronic_permittivity": 1.8, "mean_static_permittivity": 3.5, "mean_polar_phonon_meV": 85, "mean_phonon_meV": 58, "rms_displacement_along_one_axis_pm": {"B": {"0 K": 5.4, "300 K": 9.0}, "F": {"0 K": 6.6, "300 K": 12.4}, "Mg": {"0 K": 5.2, "300 K": 9.0}}}, "ground_state": {"method": "r²SCAN+rVV10", "program": "our DFT code", "energy_above_hull_meV_per_atom": 0, "band_gap_eV": 9.23, "magnetic_order": "none"}, "notes_on_the_results": {"notes": ["The thermal expansion is left out, since in the learned potential PET-OMAD, which relaxes the structure in place of DFT, some modes change so steeply with strain that the approximation fails by 300 K, as it does near a soft mode or in a very anharmonic crystal.", "Taken at face value it gives a mean linear coefficient of 80.7 × 10⁻⁶/K.", "Without the expansion there are no totals, and the values at a fixed lattice aren't those of a real crystal.", "Halving that mesh moves the shifts at 0 and 300 K by 15 and 6 meV, and the slope by 0.06 meV/K.", "Another valley lies close to the valence edge, and may shift differently.", "A hole couples so strongly that it may well trap itself, which this theory leaves out.", "In VASP's runs for the vibrations, the gap between the wave vectors of the ground state's edges is 9.36 eV before any shift.", "The learned potential has no dispersion forces, which layers, chains and molecules need, and that may be why its expansion fails.", "The modes that slide and bend the layers are therefore rough, and so is the slope, which they feed."]}, "run_times": {"this_property": ["Our DFT code, r²SCAN single point (11 atoms, 72 k-points): 4 s on 4 vCPUs (Intel Xeon).", "Our DFT code, r²SCAN DFPT permittivity and Born charges with their ground state (11 atoms, 72 k-points): 26 s on 16 vCPUs (Intel Xeon).", "The learned potential PET-OMAD, relaxation, and quasi-harmonic phonons in supercells (11-atom unit cell): 2.4 min on 4 vCPUs (AMD EPYC).", "Our DFT code, r²SCAN+rVV10 single point with band energies, 3 runs (11 atoms, 72 k-points): from 7 s (bands at 9 k-points) to 9 s (bands at 35 k-points) on 4 vCPUs (Intel Xeon), summing to 24 s."]}}